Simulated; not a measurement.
{"formula": "NaNd2OsO6", "space_group": "P2_1/c", "property": "surface energy and band edges", "of": {"face": "(0 1 0)", "termination": "O, with O at 0.63 Å beneath it as cut"}, "method": {"name": "r²SCAN on a slab, with HSE06 for the band edges that are marked so", "program": "our DFT code", "known_error": "Magnets with a gap are untested, and on ten faces of other crystals ionisation energies were on average 0.8 eV too low in r²SCAN and 0.4 eV off in HSE06, and up to 1.7 and 1.1 too low."}, "notes": ["The slab was started in the crystal's magnetic order, and no other was tried at the face.", "The band edges are the crystal's own, and leave out the face's states in the gap.", "The moments are sizes, for each element's outermost atoms, however deep those lie. Each is within a sphere whose radius is about 0.4 of its atom's shortest bond, so a change in that bond at the face changes the value by that alone.", "The cut isn't flat, but goes round some atoms.", "The cut breaks 18.2 Nd–O (2.39 to 2.90 Å) and 9.1 Na–O (2.28 to 2.31 Å) bonds per nm², for the two new faces together.", "The slab's atoms weren't shaken in DFT, so any distortion that orders the orbitals at the face may have been missed. In our tests with a U on six faces whose ions have a choice of orbitals, shaking lowered two surface energies, by 12 and 23%.", "The band edges leave out the 4f levels of Nd, which may really lie in the gap and set the ionisation energy or the affinity.", "The slab is bare and stoichiometric. A learned potential (PET-OMat) chose its cut and starting positions, from which r²SCAN relaxed it, with its middle held. A reconstruction may have been missed.", "The remaining notes are on the crystal's structure and ground state.", "Nd is calculated as trivalent, with its 4f electrons held in the core, so their moment and levels are left out. Its PAW file is pslibrary's, regenerated with an added f projector that was set by agreement with VASP.", "With spin–orbit coupling a gap in r²SCAN is usually too narrow, so it needn't be nearer the real one than the gap without.", "The ground state's values with spin–orbit coupling are our DFT code's without it, plus the changes that VASP finds in r²SCAN, since our DFT code can't add it with our PAW files that hold 4f electrons in the core.", "The magnetic orders were compared without spin–orbit coupling, which is strong on Os, and can change which is lowest.", "r²SCAN can choose the wrong magnetic order, or give one to a crystal that really has none."], "caution": "The crystal's structure or ground state is in some doubt; see the notes after the results.", "structure": {"cell": {"a": 5.52, "b": 5.935, "c": 9.6, "beta": 124.08}, "sites": [["Na", "2a", 0, 0, 0], ["Nd", "4e", 0.2259, 0.0716, 0.7471], ["Os", "2d", 0.5, 0, 0.5], ["O", "4e", 0.1564, 0.1742, 0.4486], ["O", "4e", 0.2678, 0.7189, 0.433], ["O", "4e", 0.3864, 0.0481, 0.2684]], "relaxed_in": "r²SCAN", "starting_structure": "a measured one from the Crystallography Open Database", "slab": {"atoms": 60, "thickness_A": 17.8, "surface_cell": {"a": 5.52, "b": 7.95, "gamma": 91.0}}}, "values": {"surface_energy_J_per_m2": 1.41, "ionisation_energy_eV": 5.04, "electron_affinity_eV": 3.59, "ionisation_energy_hse06_eV": 5.92, "electron_affinity_hse06_eV": 3.24, "gap_at_face_eV": 0.9, "filled_surface_states_above_valence_top_eV": 0.55, "tensile_surface_stress_averaged_over_directions_N_per_m": -0.3, "outer_atoms_move_out_from_slab_middle_A": {"O": -0.18}, "moment_within_spheres_of_topmost_atoms_μB": {"Os": 1.2}, "their_moment_within_spheres_in_the_crystal_μB": {"Os": 1.37}}, "ground_state": {"method": "r²SCAN", "program": "our DFT code", "energy_above_hull_meV_per_atom": 0, "magnetic_order_without_4f_moments": "antiferromagnetic"}, "notes_on_the_results": {"notes": ["The values leave out spin–orbit coupling, which takes the crystal's gap from 1.45 to 1.33 eV, and can move both band edges.", "Another cut of this face gives 1.41 J/m².", "The remaining notes are on the crystal's structure and ground state.", "The ground state's band edges weren't searched for again with spin–orbit coupling, so its gap with that may be too wide.", "Without a U, the gap in r²SCAN of a compound with moments on an open d shell can be several times too narrow."]}, "run_times": {"this_property": ["The learned potential PET-OMat, first guess at the structure, which DFT may not use (20 atoms): 9 s on 4 vCPUs (AMD EPYC).", "The learned potential PET-OMat, screening and relaxations of candidate slabs, 4 runs: from 1.9 min (at most 96 atoms, 1 face) to 8.6 min (at most 96 atoms, 14 faces) on 16 vCPUs (AMD EPYC), summing to 18 min.", "Our DFT code, r²SCAN relaxation in a fixed cell, 8 runs (spin-polarised, cell with vacuum): from 66 s (40 atoms, 9 k-points, 6 steps) to 4.6 min (120 atoms, 6 k-points, 6 steps) on 16 vCPUs (Intel Xeon), summing to 18 min.", "Our DFT code, r²SCAN single point, 22 runs (spin-polarised): from 20 s (20 atoms, 4×4×4 k-mesh) to 20 min (60 atoms, 100 k-points, cell with vacuum) on 16 vCPUs (Intel Xeon), summing to 66 min.", "Our DFT code, r²SCAN single point (120 atoms, 50 k-points, spin-polarised, cell with vacuum): 42 min on 32 vCPUs (Intel Xeon).", "Our DFT code, r²SCAN single point with band energies, 5 runs (spin-polarised): from 9 s (20 atoms, 36 k-points, bands at 1 k-point) to 5.5 min (120 atoms, 12 k-points, bands at 17 k-points, cell with vacuum) on 16 vCPUs (Intel Xeon), summing to 18 min.", "Our DFT code, HSE06 single point with band energies (20 atoms, 36 k-points, bands at 5 k-points, spin-polarised): 8.7 min on 16 vCPUs (Intel Xeon).", "Our DFT code, HSE06 single point (80 atoms, 4 k-points, spin-polarised, cell with vacuum): 2.8 h on 32 vCPUs (Intel Xeon).", "Our DFT code, HSE06 single point, 3 runs (40 atoms, spin-polarised, cell with vacuum): from 26 min (6 k-points) to 41 min (9 k-points) on 16 vCPUs (Intel Xeon), summing to 95 min.", "Together these used 173 vCPU-hours.", "These runs were for 6 cuts of its faces together."]}}